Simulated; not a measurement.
{"formula": "NaAgPo", "space_group": "P4/nmm", "property": "effective masses", "method": {"name": "r²SCAN+rVV10 without spin–orbit coupling or phonons, as the bare bands' conductivity masses, averaged over each edge's carriers at 300 K", "program": "The DFT code and BoltzTraP2 26.3.1", "known_error": "Our tests don't cover masses that fail their checks, or that are from a gap under 0.1 eV."}, "notes": ["Carrier masses, by BoltzTraP2 on the DFT code's bands in r²SCAN+rVV10 without spin–orbit coupling, whose gap is 0.07 eV. They are averaged over the carriers in all of a band edge's valleys at 300 K, with one relaxation time. The figures in these notes are only a guide, and aren't given as values.", "The remaining notes are on the crystal's structure and ground state.", "Rough estimates, from structures that learned potentials relaxed, put some other structures of this formula higher, and DFT didn't calculate them.", "Nearly all the compounds of Po from which the hull is built are copies of like elements' compounds, so a missing competing phase is likelier than usual.", "Without spin–orbit coupling, the gap in r²SCAN+rVV10 of a compound of Pb, Bi or Po can be far wider than the real one, as it is in PbTe and Bi₂Te₃."], "caution": "Some of these results are doubtful; see the notes after them.", "structure": {"origin_choice": 2, "cell": {"a": 4.596, "c": 7.579}, "sites": [["Na", "2c", 0.25, 0.25, 0.3176], ["Ag", "2a", 0.75, 0.25, 0], ["Po", "2c", 0.25, 0.25, 0.7476]], "relaxed_in": "r²SCAN+rVV10", "starting_structure": "a guess, made by putting other elements into another crystal's structure, with its cell estimated from like compounds, by learned potentials and a fit to DFT's volumes"}, "values": {"electron_mass_mₑ": null, "hole_mass_mₑ": null}, "ground_state": {"method": "r²SCAN+rVV10", "program": "dft", "energy_above_hull_meV_per_atom": 0, "magnetic_order": "none"}, "notes_on_the_results": {"notes": ["Electrons, whose edge lies at Γ: 0.026 mₑ in the ab plane and 0.094 along c, with a harmonic mean of 0.034. Their density-of-states mass, with all bands and valleys, is 0.029 mₑ. At the edge's own wavevector, the next band lies 2.36 eV higher. Among the states within 0.1 eV of the edge, that vertical distance falls to about 2.26 eV.", "Holes, whose edge lies at Γ: 0.29 mₑ in the ab plane and 0.83 along c, with a harmonic mean of 0.37. Their density-of-states mass, with all bands and valleys, is 1.22 mₑ. Two bands meet at the edge, to within 5 meV.", "With a gap under 0.1 eV the masses are unsure, since a slight error in the levels could close it, or change a light mass greatly."]}, "run_times": {"this_property": ["r²SCAN+rVV10 single point with band energies (6 atoms, 294 k-points, bands at 50 k-points): 21 s on 4 vCPUs (Intel Xeon).", "r²SCAN+rVV10 single point with band energies, 5 runs (6 atoms, 294 k-points): from 7 s (bands at 320 k-points) to 16 s (bands at 250 k-points) on 16 vCPUs, summing to 61 s.", "BoltzTraP2, band interpolation and Boltzmann transport (6 atoms, 3 bands, 671 irreducible k-points): 23 s on 4 vCPUs (Intel Xeon).", "Together these used 19 vCPU-minutes."]}}